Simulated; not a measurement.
{"formula": "HfO2", "space_group": "Pca2_1", "property": "quasiparticle band gap", "method": {"name": "G₀W₀ from r²SCAN, without phonons or spin–orbit coupling, but for the values that name the coupling", "program": "dft", "known_error": "In our tests on 47 oxides of early transition metals, G₀W₀ from r²SCAN was nearly always too wide: by 0.3 eV on average against ten band gaps, and by 1.2 against 37 edges of absorption. With Ti, V or Cr that is probably partly because our basis is incomplete."}, "notes": ["For the gap with spin–orbit coupling, each band edge is moved as the coupling moves it in r²SCAN.", "Excitons absorb light below this gap: by some tens of meV in a covalent semiconductor, by up to several tenths of an eV in an oxide, and by 1 to 4 eV where molecular ions or separate groups, such as NO₂⁻ or VO₄³⁻, hold them.", "The DFT code gives the quasiparticle levels, and our own scripts extrapolate them in plane waves and k-points and interpolate them onto a denser mesh of k-points.", "Coordinates of k are in the reciprocal axes of the conventional cell."], "values": {"band_gap_eV": 6.52, "gap_type": "indirect", "valence_top_at": "Γ", "conduction_bottom_at": "near k = (0.26, 0.5, 0.36)", "least_direct_gap_eV": 6.79, "least_direct_gap_at": "zone-boundary point k = (0, 0.5, 0)", "numerical_error_eV": 0.09, "quasiparticle_weight_at_valence_top": 0.78, "quasiparticle_weight_at_conduction_bottom": 0.83, "gap_between_the_same_states_in_r²SCAN_eV": 4.94, "gap_between_the_same_states_with_bare_exchange_eV": 15.3, "band_gap_with_spin_orbit_eV": 6.47, "conduction_bottom_with_spin_orbit_at": "near k = (0.26, 0.43, 0.37)", "least_direct_gap_with_spin_orbit_eV": 6.76}, "measured": ["Measured on HfO2 (phase not stated): band gap 6.0 eV (gate dielectric).", "Measured on HfO2 (monoclinic, P21/c): band gap 6.0 eV (approximate).", "Measured on HfO2 (amorphous): band gap 5.7 eV (electron energy loss spectroscopy).", "Measured on HfO2 (phase not stated): smallest direct gap 5.9 eV.", "Measured on HfO2 (monoclinic, P21/c): smallest direct gap 5.61 eV (powder, 300 K, diffuse reflectance)."], "structure": {"cell": {"a": 5.247, "b": 5.03, "c": 5.059}, "sites": [["Hf", "4a", 0.0325, 0.233, 0], ["O", "4a", 0.133, 0.43, 0.3604], ["O", "4a", 0.2321, 0.9612, 0.7499]], "relaxed_in": "r²SCAN", "starting_structure": "a calculated one from the Materials Project"}, "ground_state": {"method": "r²SCAN", "program": "dft", "energy_above_hull_meV_per_atom": 20, "band_gap_eV": 4.94, "band_gap_with_spin_orbit_eV": 4.9, "magnetic_order": "none"}, "notes_on_the_results": {"notes": ["On 32 k-points, with the screening and the empty bands cut off at 100 eV, G₀W₀'s gap is an unconverged 6.13 eV. Extrapolating the mesh, from 16 and 32 points, changes that by 0.00 eV. Extrapolating the basis, by runs with harder PAW files and cutoffs of up to 260 eV on a coarser mesh, and by a remainder that is fitted to higher cutoffs in small cells, changes it by +0.39 eV. An edge lies between the mesh's points, where the correction is interpolated. The numerical error is about ±0.09 eV, mostly from the basis.", "The remaining notes are on the crystal's structure and ground state.", "The crystal lies 20 meV per atom above another structure of this formula, a measured one (COD 1528988) in space group P2_1/c."]}, "run_times": {"this_property": ["G₀W₀@r²SCAN quasiparticle energies with their ground state, 6 runs (12 atoms): from 80 s (4 k-points, 379 bands, 100 eV screening cutoff) to 20 min (4 k-points, 1,347 bands, 260 eV screening cutoff) on 4 vCPUs, summing to 42 min.", "r²SCAN single point with band energies, 2 runs (12 atoms, 96 k-points): 20 s (bands at 3 k-points) and 27 s (bands at 7 k-points) on 4 vCPUs (AMD EPYC).", "r²SCAN+SOC single point with band energies (12 atoms, 96 k-points, with a search for the band edges): 2.9 min on 16 vCPUs (AMD EPYC).", "Together these used 3.6 vCPU-hours."]}}